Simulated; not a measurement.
{"formula": "Ag2Sn3Te4", "space_group": "C2/m", "property": "Bader charges", "method": {"name": "r²SCAN+rVV10, with Bader's analysis of the density", "program": "our DFT code", "known_error": "In our tests on over 100 crystals, our DFT code's and VASP's mean charges of an element differed by 0.01 e in the median, and by about 0.3 e at most, in perchlorates, where our DFT code's match a calculation with all the electrons."}, "notes": ["Sites are numbered by element in the order of the structure's list, and are given only where an element's atoms differ by 0.05 e or more.", "A Bader charge is not an oxidation state: in a salt it's usually smaller, and in an alloy it also counts how the atoms share the space.", "Our own script averages the atoms' charges, and gives any maximum of the density on a bond between two like atoms of a non-metal or metalloid to those atoms.", "The values leave out spin–orbit coupling.", "The remaining notes are on the crystal's structure and ground state.", "r²SCAN+rVV10 puts Cu's and Ag's filled d levels too high, so such a compound's gap is typically 0.6 to 1.1 eV too narrow, and can close."], "values": {"mean_charges_e": {"Ag": 0.14, "Sn": 0.72, "Te": -0.61}, "charges_of_unlike_sites_e": {"Te1": -0.56, "Te2": -0.66}, "mean_basin_volumes_Å3": {"Ag": 21.2, "Sn": 26.1, "Te": 34.9}}, "structure": {"cell": {"a": 14.663, "b": 4.528, "c": 9.91, "beta": 127.74}, "sites": [["Ag", "4i", 0.3107, 0, 0.6074], ["Sn", "2a", 0, 0, 0], ["Sn", "4i", 0.3753, 0, 0.2546], ["Te", "4i", 0.0629, 0, 0.3665], ["Te", "4i", 0.3181, 0, 0.9083]], "relaxed_in": "r²SCAN+rVV10", "starting_structure": "a calculated one from the Alexandria database"}, "ground_state": {"method": "r²SCAN+rVV10", "program": "our DFT code", "energy_above_hull_meV_per_atom": 41, "magnetic_order": "none"}, "run_times": {"this_property": ["Our DFT code, r²SCAN+rVV10 single point with Bader charges (9 atoms, 160 k-points): 26 s on 4 vCPUs (AMD EPYC)."]}}